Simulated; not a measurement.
{"formula": "AuBi2As", "space_group": "R-3m", "property": "electric field gradients and quadrupole couplings", "method": {"name": "r²SCAN+rVV10", "program": "dft", "known_error": "These runs use's own PAW data, which differ from the ground state's."}, "notes": ["Spin–orbit coupling is left out, which can move the gradients at and beside Au and Bi. In our tests it moved some heavy elements' by next to nothing, and Bi's in Bi₂Se₃ by over half."], "caution": "Some of these results are doubtful; see the notes after them.", "values": {"sites": {"Au": {"Vzz_1e21_V_per_m2": -5.15, "asymmetry": 0.0, "isotope": "197Au", "quadrupole_coupling_size_MHz": 68.1, "highest_NQR_line_MHz": 34.1}, "Bi": {"Vzz_1e21_V_per_m2": -2.79, "asymmetry": 0.0, "Vzz_axis": "along c", "isotope": "209Bi", "quadrupole_coupling_size_MHz": 28.4, "highest_NQR_line_MHz": 4.74}, "As": {"Vzz_1e21_V_per_m2": 0.55, "asymmetry": 0.0, "isotope": "75As", "quadrupole_coupling_size_MHz": 4.14, "highest_NQR_line_MHz": 2.07}}}, "structure": {"cell": {"a": 4.1, "c": 21.117}, "sites": [["Au", "3a", 0, 0, 0], ["Bi", "6c", 0, 0, 0.2518], ["As", "3b", 0, 0, 0.5]], "relaxed_in": "r²SCAN+rVV10", "starting_structure": "a calculated one from the Alexandria database"}, "ground_state": {"method": "r²SCAN+rVV10", "program": "dft", "energy_above_hull_meV_per_atom": 53, "magnetic_order": "none"}, "notes_on_the_results": {"notes": ["The gradients are for atoms at rest. Vzz is the tensor's principal value of largest size. A coupling is the size of eQVzz/h, for the isotope's tabulated quadrupole moment Q (Stone, IAEA, INDC(NDS)-0833, 2021, and for Bi arXiv:2503.19488).", "At Bi, a coarser mesh of k-points changes the gradient by 7%.", "By Löwdin's projections in the DFT code, Bi's p orbital along the axis of Vzz holds 1.02 electrons, and the two across it 1.00 each on average. These counts move charge from anions to cations, so they compare only between sites with like neighbours, and to about 0.03 electron. In our tests an imbalance of under 0.2 electron followed the gradient poorly.", "The gradient at Au is less sure than the known error says. Those of linear gold(I) were 11 to 38% too small, and those of square-planar gold(III) up to 1.9 mm/s off, most of all where the measured one is near zero.", "At Au and As, a coarser mesh of k-points may change the gradient by up to a quarter, or by 0.04 × 10²¹ V/m² where it is small."]}, "run_times": {"this_property": ["r²SCAN+rVV10 single point with electric field gradients (4 atoms, 10,976 k-points): 2.6 min on 4 vCPUs (Intel Xeon).", "r²SCAN+rVV10 single point with electric field gradients on a coarser k-mesh as a check (4 atoms, 4,000 k-points): 69 s on 4 vCPUs (Intel Xeon).", "r²SCAN+rVV10 single point (4 atoms, 2,646 k-points): 31 s on 4 vCPUs (AMD EPYC).", "Together these used 17 vCPU-minutes."]}}